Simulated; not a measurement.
{"series": "Core levels after adsorption of the disubstituted silanes, SiH2X2, on Ru(0001), with a full layer of H in fcc hollows", "what_changes": "the group X", "about": "These values are gathered from the members' own records, and the series may have further members that aren't given here. A pair of members is compared in the methods that have both. The methods disagree on it if two put it in opposite orders, each by more than any stated margin, and it's otherwise too close to tell if one is within that margin. Signs are counted likewise. A percentage is null where the mean size is within the margin. Agreement between methods doesn't show that they're right.", "quantities": [{"quantity": "Si 2p3/2 binding energy from the Fermi level, in eV", "methods_and_checks": ["Plane-wave PAW DFT in VASP 6.6.1, as the difference of total energies with and without a core hole, corrected on a surface for the hole's periodic images. Each functional takes the same structure, which r²SCAN+rVV10 in our DFT code relaxed, mostly from a learned potential's proposal. Each element's binding energies are tied to one measured line, so the functionals' agreement on their size shows little, and it's their changes between members that test them. The runs have a frozen core, and on our test molecules r²SCAN's 2p shifts of Al, Si, P and S were on average 6 to 7% larger than all-electron PySCF's, by up to 0.6 eV, and some metals' were off by as large a share or more. A small shift whose initial- and final-state parts nearly cancel can be off by a larger one. A member with unlike atoms of an element gives the sort that its note names. Unless the quantity names an element, that atom can be of another element from one member to the next, as the one that binds comes first. Outside metals each face has its own zero, its vacuum level, so a change of binding energy between faces includes that of their potentials, and spectra wouldn't show it as it stands. Members can differ in their site and coverage, and their own records have the known errors."], "members": [{"member": "SiH2(NEt2)2", "note": "2p3/2 of Si in SiH2(NEt2)2, bonded to 2 H and 2 N, and to 3 Ru of the surface; its sort is unchecked against measurements", "r²SCAN": 100.62, "RPBE": 100.61, "PBEsol": 100.61}, {"member": "SiH2(NHtBu)2", "note": "2p3/2 of Si in SiH2(NHtBu)2, bonded to 2 H and 2 N, and to 2 Ru of the surface; its sort is unchecked against measurements", "r²SCAN": 100.7, "RPBE": 100.68, "PBEsol": 100.68}], "agreement": {"margin": 0.1, "all methods": {"on_each_member's_sign": {"agree": 2, "disagree": 0}, "on_each_pair's_order": {"agree": 0, "disagree": 0, "too_close_to_tell": 1}}, "RPBE against r²SCAN": {"on_each_member's_sign": {"agree": 2, "disagree": 0}, "on_each_pair's_order": {"agree": 0, "disagree": 0, "too_close_to_tell": 1}, "mean_difference": -0.015, "mean_absolute_difference_as_percent_of_the_mean_size": 0.0, "mean_absolute_difference_in_changes_between_members_as_percent_of_their_mean_size": null}, "PBEsol against r²SCAN": {"on_each_member's_sign": {"agree": 2, "disagree": 0}, "on_each_pair's_order": {"agree": 0, "disagree": 0, "too_close_to_tell": 1}, "mean_difference": -0.015, "mean_absolute_difference_as_percent_of_the_mean_size": 0.0, "mean_absolute_difference_in_changes_between_members_as_percent_of_their_mean_size": null}}}, {"quantity": "shift of the named atom's line from the free molecule's, in eV", "methods_and_checks": ["Plane-wave PAW DFT in VASP 6.6.1, as the difference of total energies with and without a core hole, corrected on a surface for the hole's periodic images. Each functional takes the same structure, which r²SCAN+rVV10 in our DFT code relaxed, mostly from a learned potential's proposal. Each element's binding energies are tied to one measured line, so the functionals' agreement on their size shows little, and it's their changes between members that test them. The runs have a frozen core, and on our test molecules r²SCAN's 2p shifts of Al, Si, P and S were on average 6 to 7% larger than all-electron PySCF's, by up to 0.6 eV, and some metals' were off by as large a share or more. A small shift whose initial- and final-state parts nearly cancel can be off by a larger one. A member with unlike atoms of an element gives the sort that its note names. Unless the quantity names an element, that atom can be of another element from one member to the next, as the one that binds comes first. Outside metals each face has its own zero, its vacuum level, so a change of binding energy between faces includes that of their potentials, and spectra wouldn't show it as it stands. Members can differ in their site and coverage, and their own records have the known errors."], "members": [{"member": "SiH2(NEt2)2", "note": "2p3/2 of Si in SiH2(NEt2)2, bonded to 2 H and 2 N, and to 3 Ru of the surface; counted from free SiH2(NEt2)2's Si bonded to 2 H and 2 N; its sort is unchecked against measurements", "r²SCAN": -0.49, "RPBE": -0.57, "PBEsol": -0.43}, {"member": "SiH2(NHtBu)2", "note": "2p3/2 of Si in SiH2(NHtBu)2, bonded to 2 H and 2 N, and to 2 Ru of the surface; counted from free SiH2(NHtBu)2's Si bonded to 2 H and 2 N; its sort is unchecked against measurements", "r²SCAN": -0.57, "RPBE": -0.65, "PBEsol": -0.5}], "agreement": {"margin": 0.1, "all methods": {"on_each_member's_sign": {"agree": 2, "disagree": 0}, "on_each_pair's_order": {"agree": 0, "disagree": 0, "too_close_to_tell": 1}}, "RPBE against r²SCAN": {"on_each_member's_sign": {"agree": 2, "disagree": 0}, "on_each_pair's_order": {"agree": 0, "disagree": 0, "too_close_to_tell": 1}, "mean_difference": -0.08, "mean_absolute_difference_as_percent_of_the_mean_size": 15.1, "mean_absolute_difference_in_changes_between_members_as_percent_of_their_mean_size": null}, "PBEsol against r²SCAN": {"on_each_member's_sign": {"agree": 2, "disagree": 0}, "on_each_pair's_order": {"agree": 0, "disagree": 0, "too_close_to_tell": 1}, "mean_difference": 0.065, "mean_absolute_difference_as_percent_of_the_mean_size": 12.3, "mean_absolute_difference_in_changes_between_members_as_percent_of_their_mean_size": null}}}, {"quantity": "N 1s binding energy from the Fermi level, in eV", "methods_and_checks": ["Plane-wave PAW DFT in VASP 6.6.1, as the difference of total energies with and without a core hole, corrected on a surface for the hole's periodic images. Each functional takes the same structure, which r²SCAN+rVV10 in our DFT code relaxed, mostly from a learned potential's proposal. Each element's binding energies are tied to one measured line, so the functionals' agreement on their size shows little, and it's their changes between members that test them. The runs have a frozen core, and on our test molecules r²SCAN's 2p shifts of Al, Si, P and S were on average 6 to 7% larger than all-electron PySCF's, by up to 0.6 eV, and some metals' were off by as large a share or more. A small shift whose initial- and final-state parts nearly cancel can be off by a larger one. A member with unlike atoms of an element gives the sort that its note names. Unless the quantity names an element, that atom can be of another element from one member to the next, as the one that binds comes first. Outside metals each face has its own zero, its vacuum level, so a change of binding energy between faces includes that of their potentials, and spectra wouldn't show it as it stands. Members can differ in their site and coverage, and their own records have the known errors."], "members": [{"member": "SiH2(NEt2)2", "note": "1s of N in SiH2(NEt2)2, bonded to 2 C and Si; the mean of 1 at 398.02 and 1 at 398.09 in r²SCAN; its sort is unchecked against measurements", "r²SCAN": 398.06, "RPBE": 398.1, "PBEsol": 398.24}, {"member": "SiH2(NHtBu)2", "note": "1s of N in SiH2(NHtBu)2, bonded to H, C and Si; its sort is unchecked against measurements", "r²SCAN": 397.8, "RPBE": 397.83, "PBEsol": 397.93}], "agreement": {"margin": 0.1, "all methods": {"on_each_member's_sign": {"agree": 2, "disagree": 0}, "on_each_pair's_order": {"agree": 1, "disagree": 0}}, "RPBE against r²SCAN": {"on_each_member's_sign": {"agree": 2, "disagree": 0}, "on_each_pair's_order": {"agree": 1, "disagree": 0}, "mean_difference": 0.035, "mean_absolute_difference_as_percent_of_the_mean_size": 0.0, "mean_absolute_difference_in_changes_between_members_as_percent_of_their_mean_size": 3.8}, "PBEsol against r²SCAN": {"on_each_member's_sign": {"agree": 2, "disagree": 0}, "on_each_pair's_order": {"agree": 1, "disagree": 0}, "mean_difference": 0.155, "mean_absolute_difference_as_percent_of_the_mean_size": 0.0, "mean_absolute_difference_in_changes_between_members_as_percent_of_their_mean_size": 19.2}}}, {"quantity": "C 1s binding energy from the Fermi level, in eV", "methods_and_checks": ["Plane-wave PAW DFT in VASP 6.6.1, as the difference of total energies with and without a core hole, corrected on a surface for the hole's periodic images. Each functional takes the same structure, which r²SCAN+rVV10 in our DFT code relaxed, mostly from a learned potential's proposal. Each element's binding energies are tied to one measured line, so the functionals' agreement on their size shows little, and it's their changes between members that test them. The runs have a frozen core, and on our test molecules r²SCAN's 2p shifts of Al, Si, P and S were on average 6 to 7% larger than all-electron PySCF's, by up to 0.6 eV, and some metals' were off by as large a share or more. A small shift whose initial- and final-state parts nearly cancel can be off by a larger one. A member with unlike atoms of an element gives the sort that its note names. Unless the quantity names an element, that atom can be of another element from one member to the next, as the one that binds comes first. Outside metals each face has its own zero, its vacuum level, so a change of binding energy between faces includes that of their potentials, and spectra wouldn't show it as it stands. Members can differ in their site and coverage, and their own records have the known errors."], "members": [{"member": "SiH2(NEt2)2", "note": "1s of C in SiH2(NEt2)2, bonded to 2 H, N and C; its sort is unchecked against measurements", "r²SCAN": 285.46, "RPBE": 285.47, "PBEsol": 285.48}, {"member": "SiH2(NHtBu)2", "note": "1s of C in SiH2(NHtBu)2, bonded to N and 3 C; its own record has a doubt; its sort is unchecked against measurements", "r²SCAN": 285.99, "RPBE": 286.02, "PBEsol": 286.08}], "agreement": {"margin": 0.1, "all methods": {"on_each_member's_sign": {"agree": 2, "disagree": 0}, "on_each_pair's_order": {"agree": 1, "disagree": 0}}, "RPBE against r²SCAN": {"on_each_member's_sign": {"agree": 2, "disagree": 0}, "on_each_pair's_order": {"agree": 1, "disagree": 0}, "mean_difference": 0.02, "mean_absolute_difference_as_percent_of_the_mean_size": 0.0, "mean_absolute_difference_in_changes_between_members_as_percent_of_their_mean_size": 3.8}, "PBEsol against r²SCAN": {"on_each_member's_sign": {"agree": 2, "disagree": 0}, "on_each_pair's_order": {"agree": 1, "disagree": 0}, "mean_difference": 0.055, "mean_absolute_difference_as_percent_of_the_mean_size": 0.0, "mean_absolute_difference_in_changes_between_members_as_percent_of_their_mean_size": 13.2}}}, {"quantity": "shift from the substrate's own line, of a surface atom that the species has changed, in eV", "methods_and_checks": ["Plane-wave PAW DFT in VASP 6.6.1, as the difference of total energies with and without a core hole, corrected on a surface for the hole's periodic images. Each functional takes the same structure, which r²SCAN+rVV10 in our DFT code relaxed, mostly from a learned potential's proposal. Each element's binding energies are tied to one measured line, so the functionals' agreement on their size shows little, and it's their changes between members that test them. The runs have a frozen core, and on our test molecules r²SCAN's 2p shifts of Al, Si, P and S were on average 6 to 7% larger than all-electron PySCF's, by up to 0.6 eV, and some metals' were off by as large a share or more. A small shift whose initial- and final-state parts nearly cancel can be off by a larger one. A member with unlike atoms of an element gives the sort that its note names. Unless the quantity names an element, that atom can be of another element from one member to the next, as the one that binds comes first. Outside metals each face has its own zero, its vacuum level, so a change of binding energy between faces includes that of their potentials, and spectra wouldn't show it as it stands. Members can differ in their site and coverage, and their own records have the known errors."], "members": [{"member": "SiH2(NEt2)2", "note": "3d5/2 of surface Ru bonded to 4 H and 9 Ru, and to Si of the species; its sort is unchecked against measurements", "r²SCAN": -0.02, "RPBE": -0.03, "PBEsol": -0.07}, {"member": "SiH2(NHtBu)2", "note": "3d5/2 of surface Ru bonded to 4 H and 9 Ru, and to Si of the species; its sort is unchecked against measurements", "r²SCAN": -0.04, "RPBE": -0.05, "PBEsol": -0.09}], "agreement": {"margin": 0.1, "all methods": {"on_each_member's_sign": {"agree": 0, "disagree": 0, "too_close_to_tell": 2}, "on_each_pair's_order": {"agree": 0, "disagree": 0, "too_close_to_tell": 1}}, "RPBE against r²SCAN": {"on_each_member's_sign": {"agree": 0, "disagree": 0, "too_close_to_tell": 2}, "on_each_pair's_order": {"agree": 0, "disagree": 0, "too_close_to_tell": 1}, "mean_difference": -0.01, "mean_absolute_difference_as_percent_of_the_mean_size": null, "mean_absolute_difference_in_changes_between_members_as_percent_of_their_mean_size": null}, "PBEsol against r²SCAN": {"on_each_member's_sign": {"agree": 0, "disagree": 0, "too_close_to_tell": 2}, "on_each_pair's_order": {"agree": 0, "disagree": 0, "too_close_to_tell": 1}, "mean_difference": -0.05, "mean_absolute_difference_as_percent_of_the_mean_size": null, "mean_absolute_difference_in_changes_between_members_as_percent_of_their_mean_size": null}}}]}